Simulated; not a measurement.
{"formula": "Gd4IrIn", "space_group": "F-43m", "property": "Bader charges", "method": {"name": "r²SCAN, with Bader's analysis of the density", "program": "our DFT code", "known_error": "In our tests on over 100 crystals, our DFT code's and VASP's mean charges of an element differed by 0.01 e in the median, and by about 0.3 e at most, in perchlorates, where our DFT code's match a calculation with all the electrons."}, "notes": ["Sites are numbered by element in the order of the structure's list, and are given only where an element's atoms differ by 0.05 e or more.", "A Bader charge is not an oxidation state: in a salt it's usually smaller, and in an alloy it also counts how the atoms share the space.", "Our own script averages the atoms' charges, and gives any maximum of the density on a bond between two like atoms of a non-metal or metalloid to those atoms.", "Electrons between the atoms, as in an electride, count as an atom's unless the density has a maximum there.", "The values leave out spin–orbit coupling.", "The remaining notes are on the crystal's structure and ground state.", "r²SCAN can choose the wrong magnetic order in a metal."], "caution": "The crystal's structure or ground state is in some doubt; see the notes after the results.", "values": {"mean_charges_e": {"Gd": 0.98, "Ir": -2.52, "In": -1.4}, "charges_of_unlike_sites_e": {"Gd1": 1.24, "Gd2": 0.73, "Gd3": 1.06}, "mean_basin_volumes_Å3": {"Gd": 23.7, "Ir": 33.9, "In": 34.6}}, "structure": {"cell": {"a": 13.773}, "sites": [["Gd", "16e", 0.0984, 0.0984, 0.0984], ["Gd", "24f", 0.3099, 0, 0], ["Gd", "24g", 0.5581, 0.25, 0.25], ["Ir", "16e", 0.891, 0.891, 0.891], ["In", "16e", 0.332, 0.332, 0.332]], "relaxed_in": "r²SCAN", "starting_structure": "a calculated one from the Materials Project"}, "ground_state": {"method": "r²SCAN", "program": "our DFT code", "energy_above_hull_meV_per_atom": 0, "magnetic_order": "ferrimagnetic", "kind_of_order_is_decided_in_this_method": false}, "notes_on_the_results": {"notes": ["The remaining notes are on the crystal's structure and ground state.", "The magnetic order is undecided, since the lowest states are too close to rank with confidence.", "In its magnetic order, a distortion shifts atoms by up to 0.03 Å, which is averaged out in the structure that is given."]}, "run_times": {"this_property": ["Our DFT code, r²SCAN single point with Bader charges (24 atoms, 5×5×5 k-mesh, spin-polarised): 3.9 min on 16 vCPUs (AMD EPYC)."]}}